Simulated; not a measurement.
{"formula": "K2CrO4", "space_group": "Pnma", "property": "the electronic and static permittivities, Born charges and optical vibrations at Γ", "method": {"name": "the dielectric response, starting from the crystal as relaxed in HSE06+D3", "program": "our DFT code", "run_in": "HSE06+D3", "as_run": ["Our DFT code calculated the response to a field and the vibrations at Γ by perturbation theory in HSE06+D3, for the relaxed crystal. The force constants come from a coarser k-mesh than usual, and are corrected by the change that r²SCAN shows between the two."], "by_quantity": ["birefringence: HSE06+D3, of the electrons alone, at long wavelengths; in size", "refractive index: HSE06+D3, of the electrons alone, at long wavelengths"], "in_general": "Perturbation theory gives the electronic permittivity and, except in most magnets, the Born charges. Where it can't take the ground state's functional, another stands in. Harmonic vibrations give the ions' part. Against measurements, r²SCAN's electronic permittivity was typically 5% off (HSE06's 2%), at worst 31% high or 66% low, and the top frequency 3%. Across 120 crystals, r²SCAN's static permittivity was typically 4% off below 20, and 21% above. Our DFT code gives the electrons' response and force constants. A repeat uses VASP. Our own scripts take slopes where runs give only forces or Berry phases, impose symmetry and sum rules, find the modes, and apply Gonze and Lee's formulas."}, "notes": ["Our DFT code calculated the response to a field and the vibrations at Γ by perturbation theory in HSE06+D3, for the relaxed crystal. The force constants come from a coarser k-mesh than usual, and are corrected by the change that r²SCAN shows between the two."], "structure": {"cell": {"a": 7.56, "b": 5.795, "c": 10.251}, "sites": [["K", "4c", 0.0153, 0.25, 0.198], ["K", "4c", 0.3354, 0.25, 0.9128], ["Cr", "4c", 0.2699, 0.25, 0.5774], ["O", "4c", 0.2026, 0.25, 0.4264], ["O", "4c", 0.4838, 0.25, 0.5837], ["O", "8d", 0.1927, 0.0216, 0.6493]], "relaxed_in": "HSE06+D3", "starting_structure": "a measured one from the Crystallography Open Database"}, "values": {"electronic_permittivity": 2.65, "static_permittivity": 6.9, "refractive_index": 1.629, "birefringence": 0.018, "lowest_optical_vibration_at_Γ_in_cm⁻¹": 33, "highest_vibration_at_Γ_without_the_longitudinal_shift_in_cm⁻¹": 1012, "highest_vibration_at_Γ_with_the_longitudinal_shift_in_cm⁻¹": 1027}, "notes_on_the_results": {"notes": ["Electronic permittivity ε∞, with the ions held: 2.68 along a, 2.66 along b and 2.62 along c, with a mean of 2.65. Well below the gap and above the vibrations, the mean gives a refractive index of 1.629, and the birefringence is 0.018.", "Born charges in e, as means over directions: K1 +1.31, K2 +1.21, Cr +2.98, O1 −1.39 (principal values −2.65, −0.76 and −0.74), O2 −1.34 (principal values −2.75, −0.66 and −0.62), O3 −1.39 (principal values −2.72, −0.75 and −0.70).", "Static permittivity, with the ions free and the cell held: 5.43 along a, 8.34 along b and 7.05 along c, with a mean of 6.94. Of the 4.29 that the ions add to the mean, 0.70 comes from the vibration at 118 cm⁻¹ (kinetic energy 73% K and 19% O), 0.65 from that at 101 cm⁻¹ (77% K and 14% O) and 0.54 from that at 59 cm⁻¹ (92% O). The polar vibrations' mean frequency, weighted by what each adds and taken over inverse squares, is 105 cm⁻¹.", "Optical vibrations at Γ, without the longitudinal shift, run from 33 to 1012 cm⁻¹, and number 81. The lowest one's kinetic energy is 57% O, 27% K and 16% Cr, and the highest one's 69% O and 31% Cr. With the field that a long polar wave brings, the highest frequency in any direction is 1027 cm⁻¹."]}, "run_times": {"this_calculation": ["Our DFT code, HSE06+D3 DFPT Γ-point phonons with their ground state (28 atoms, 12 k-points): 21 min on 32 vCPUs (AMD EPYC).", "Our DFT code, r²SCAN DFPT Γ-point phonons with their ground state, 2 runs (28 atoms): 7.5 min (24 k-points) and 8.9 min (12 k-points) on 16 vCPUs (AMD EPYC).", "Our DFT code, HSE06 single point (28 atoms, 8 k-points): 91 s on 16 vCPUs (AMD EPYC).", "Our DFT code, HSE06 DFPT permittivity and Born charges with their ground state (28 atoms, 8 k-points): 12 min on 16 vCPUs (AMD EPYC).", "Together these used 19 vCPU-hours."]}}